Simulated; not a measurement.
{"formula": "Li2AgF6", "space_group": "P4_2/mnm", "property": "magnetic ground state among collinear orders", "method": {"name": "r²SCAN", "program": "dft", "known_error": "On insulators without a U in our tests, it told rightly whether a magnet has a net moment or is an antiferromagnet in 124 of 135, missed measured ordered moments by 0.4 μB on average, and gave an order to 9 of 22 that really have none. Its competing phases and elements may have used any of our builds. Put on one zero, their energies agreed within 0.13 meV per atom in nine of ten, but about one magnetic run in fifty ended in another state."}, "notes": ["The moments are spins alone, and a site's is that within a sphere whose radius is about 0.4 of its atom's shortest bond.", "A label such as F1 counts that element's sites, in the structure's order."], "caution": "Some of these results are doubtful; see the notes after them.", "values": {"magnetic_order": "antiferromagnetic", "kind_of_order_is_decided_in_this_method": true, "net_moment_μB_per_formula_unit": 0.0, "site_moments_μB": {"Ag": [0.39, -0.39], "F1": [0.19, -0.19]}, "list_of_orders": [{"order": "the ground state's order (spins opposed in half of the Ag–Ag pairs at 4.76 Å and half at 5.58 Å)", "energy_meV_per_magnetic_atom": -25}, {"order": "spins opposed in none of the Ag–Ag pairs at 4.76 Å and all at 5.58 Å", "energy_meV_per_magnetic_atom": -0.1}, {"order": "spins opposed in none of the Ag–Ag pairs at 4.76 Å and half at 5.58 Å", "energy_meV_per_magnetic_atom": -0.1}, {"order": "parallel spins", "energy_meV_per_magnetic_atom": 0}, {"order": "spins opposed in all of the Ag–Ag pairs at 4.76 Å and half at 5.58 Å", "energy_meV_per_magnetic_atom": 0.1}]}, "structure": {"cell": {"a": 4.749, "c": 8.928}, "sites": [["Li", "4e", 0, 0, 0.3418], ["Ag", "2a", 0, 0, 0], ["F", "4f", 0.3101, 0.3101, 0], ["F", "8j", 0.3105, 0.3105, 0.337]], "relaxed_in": "r²SCAN", "starting_structure": "a calculated one from the Materials Project"}, "ground_state": {"method": "r²SCAN", "program": "dft", "energy_above_hull_meV_per_atom": 0}, "notes_on_the_results": {"notes": ["By their coarse meshes of k-points, the list's energies can be several meV off.", "Spins are opposed in half of the Ag–Ag pairs at 4.75 Å and in half at 5.59 Å. The spins form (100) layers 2.4 Å apart, two up and two down.", "This is the lowest state found from six collinear starts. The list's distances and energies, per Ag, are from rougher runs with fewer k-points, on the structure relaxed from parallel spins. With the two compared states relaxed and with the full k-points, this state lies 26 meV per Ag below parallel spins. The list leaves out the state without moments, which lies at +155.", "Without a U, the gap in r²SCAN of a compound with moments on an open d shell can be several times too narrow."]}}